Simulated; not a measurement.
{"formula": "TiCrMnAl", "space_group": "F-43m", "property": "Bader charges", "method": {"name": "r²SCAN, with Bader's analysis of the density", "program": "our DFT code", "known_error": "In our tests on over 100 crystals, our DFT code's and VASP's mean charges of an element differed by 0.01 e in the median, and by about 0.3 e at most, in perchlorates, where our DFT code's match a calculation with all the electrons."}, "notes": ["Sites are numbered by element in the order of the structure's list, and are given only where an element's atoms differ by 0.05 e or more.", "A range is over the atoms of one site, which the magnetic order or its distortion makes unlike.", "A Bader charge is not an oxidation state: in a salt it's usually smaller, and in an alloy it also counts how the atoms share the space.", "Our own script averages the atoms' charges, and gives any maximum of the density on a bond between two like atoms of a non-metal or metalloid to those atoms.", "Electrons between the atoms, as in an electride, count as an atom's unless the density has a maximum there.", "The remaining notes are on the crystal's structure and ground state.", "r²SCAN puts the magnetic metals Cr, Fe and Co too low in energy beside many of their compounds, so one that has been made can seem unstable, most of all where that element is among its competing phases.", "r²SCAN can give a metal moments that are too large, or that the real one lacks, and can choose the wrong order."], "caution": "The crystal's structure or ground state is in some doubt; see the notes after the results.", "values": {"mean_charges_e": {"Ti": 1.06, "Cr": -0.49, "Mn": -1.11, "Al": 0.54}, "charges_of_unlike_sites_e": {"Cr": {"from": -0.64, "to": -0.44}, "Mn": {"from": -1.2, "to": -0.85}}, "mean_basin_volumes_Å3": {"Ti": 10.6, "Cr": 15.7, "Mn": 17.5, "Al": 11.5}}, "structure": {"cell": {"a": 6.049}, "sites": [["Ti", "4a", 0, 0, 0], ["Cr", "4c", 0.25, 0.25, 0.25], ["Mn", "4d", 0.75, 0.75, 0.75], ["Al", "4b", 0.5, 0.5, 0.5]], "relaxed_in": "r²SCAN", "starting_structure": "a calculated one from the Open Quantum Materials Database"}, "ground_state": {"method": "r²SCAN", "program": "our DFT code", "energy_above_hull_meV_per_atom": 75, "magnetic_order": "ferrimagnetic", "kind_of_order_is_decided_in_this_method": false}, "notes_on_the_results": {"notes": ["The remaining notes are on the crystal's structure and ground state.", "The magnetic order is undecided, since the lowest states are too close to rank with confidence.", "In its magnetic order, a distortion shifts atoms by up to 0.05 Å, which is averaged out in the structure that is given."]}, "run_times": {"this_property": ["Our DFT code, r²SCAN single point with Bader charges (16 atoms, 1,024 k-points, spin-polarised): 75 s on 16 vCPUs (AMD EPYC)."]}}